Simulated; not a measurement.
{"formula": "Cd2TeSe", "space_group": "P-4m2", "property": "lattice thermal conductivity", "of": {"temperature_K": 300}, "method": {"name": "the phonons' Boltzmann equation with three-phonon, four-phonon and isotope scattering, and wave-like tunnelling between branches, on forces from r²SCAN+rVV10", "program": "The DFT code, phono3py 4.13 and FourPhonon 1.3, with our own scripts for the force constants", "known_error": "In our test of r²SCAN near 300 K on 44 crystals that are bonded in three dimensions, it lay typically 13% above single crystals' measured values and 50% above polycrystals', and one in ten was off by a factor of 2."}, "notes": ["Te and Se are ordered here on sites with like surroundings, over which a real sample may mix them at random. The conductivity is the ordered model's. Scattering by disorder is left out, so the disordered alloy's may be several times lower, above all where it mixes unlike masses.", "The conductivity is a mean over directions, for the perfect lattice as it is at 0 K, whether or not that survives to this temperature.", "The force constants were fitted to the forces in 128 randomly displaced supercells, with Born charges found by perturbation theory with r²SCAN.", "The strongest bonds set the cubic forces' share, which says little of a loosely held atom.", "The carriers' medians are weighted by the heat that each mode carries, and that of the free path needn't be the product of the other two. These medians follow whichever modes still carry the heat, so more scattering can raise them.", "Branches are counted from the lowest at each wavevector.", "The phonons' mesh has 3,757 wavevectors, and a listed mode's share of the heat is that of all its equivalent wavevectors together. The modes nearest Γ also stand for the longer waves that the mesh misses, so their shares, and those of the lowest frequencies, depend on the mesh. The four-phonon rates are sampled at random, so the lifetime and share of a mode that is scattered mostly that way can be far off.", "Tunnelling between branches is in the conductivity, and is left out of the shares of the heat and of the medians. Tunnelling isn't calculated again for any figure in grains, with one isotope or without four-phonon scattering.", "The grains' walls are taken to scatter every phonon.", "Wavevectors q are in the reciprocal axes of the conventional cell.", "The values leave out spin–orbit coupling.", "The remaining notes are on the crystal's structure and ground state.", "Without spin–orbit coupling, a narrow gap in r²SCAN+rVV10 of a compound of Sb, Te, Hg or Tl can be too wide as well as too narrow.", "With spin–orbit coupling a gap in r²SCAN+rVV10 is usually too narrow, so it needn't be nearer the real one than the gap without."], "values": {"conductivity_W_per_m_K": 3.6, "conductivity_by_axis_W_per_m_K": {"a": 3.6, "b": 3.6, "c": 3.4}, "isotopically_pure_conductivity_W_per_m_K": 3.6, "conductivity_in_100_nm_grains_W_per_m_K": 2.0, "lattice_thermal_diffusivity_mm2_per_s": 2.8, "isochoric_heat_capacity_MJ_per_m3_K": 1.28, "heat_carriers": {"median_free_path_nm": 81, "median_speed_km_per_s": 1.6, "median_lifetime_ps": 46, "percent_of_heat_capacity_that_carries_half_the_heat": 0.9}, "frequency_below_which_heat_is_carried_cm-1": {"50%": 23, "90%": 68}, "percent_of_heat_by_frequency_cm-1": {"0 to 10": 12, "10 to 20": 25, "20 to 30": 25, "30 to 40": 13, "40 to 50": 8, "50 to 60": 4, "60 to 70": 2, "70 to 80": 1, "80 to 90": 2, "90 to 100": 3, "over 100": 4}, "percent_of_heat_by_branch": {"1": 23, "2": 32, "3": 23, "4": 5, "5": 15, "6": 2, "7 to 12": 1}, "modes_that_carry_the_most_heat": [{"branch": 3, "at": "q = (1/17, 0, 0)", "equivalent_wavevectors": 4, "frequency_cm-1": 15, "speed_km_per_s": 3.5, "lifetime_ps": 260, "percent_of_heat": 6.0}, {"branch": 3, "at": "q = (1/17, 0, 1/13)", "equivalent_wavevectors": 8, "frequency_cm-1": 22, "speed_km_per_s": 3.6, "lifetime_ps": 75, "percent_of_heat": 3.1}, {"branch": 2, "at": "q = (1/17, 0, 0)", "equivalent_wavevectors": 4, "frequency_cm-1": 9, "speed_km_per_s": 1.9, "lifetime_ps": 360, "percent_of_heat": 2.6}, {"branch": 2, "at": "q = (1/17, 0, 1/13)", "equivalent_wavevectors": 8, "frequency_cm-1": 9, "speed_km_per_s": 1.5, "lifetime_ps": 340, "percent_of_heat": 2.6}, {"branch": 2, "at": "q = (2/17, 1/17, 1/13)", "equivalent_wavevectors": 16, "frequency_cm-1": 17, "speed_km_per_s": 1.9, "lifetime_ps": 120, "percent_of_heat": 2.1}, {"branch": 3, "at": "q = (1/17, 1/17, 0)", "equivalent_wavevectors": 4, "frequency_cm-1": 20, "speed_km_per_s": 3.2, "lifetime_ps": 120, "percent_of_heat": 1.9}, {"branch": 3, "at": "q = (0, 0, 1/13)", "equivalent_wavevectors": 2, "frequency_cm-1": 13, "speed_km_per_s": 3.2, "lifetime_ps": 200, "percent_of_heat": 1.8}, {"branch": 2, "at": "q = (1/17, 1/17, 0)", "equivalent_wavevectors": 4, "frequency_cm-1": 11, "speed_km_per_s": 1.7, "lifetime_ps": 360, "percent_of_heat": 1.7}], "heat_capacity_weighted_anharmonic_linewidth_percent_of_frequency": 3.1, "cubic_forces_at_classical_thermal_displacements_percent_of_harmonic": 25, "four_phonon_percent_of_heat_carrying_phonons_scattering": 30, "tunnelling_percent_of_conductivity": 2}, "structure": {"cell": {"a": 4.47, "c": 6.284}, "sites": [["Cd", "2g", 0, 0.5, 0.2679], ["Te", "1a", 0, 0, 0], ["Se", "1c", 0.5, 0.5, 0.5]], "relaxed_in": "r²SCAN+rVV10", "starting_structure": "a calculated one from the Materials Project"}, "ground_state": {"method": "r²SCAN+rVV10", "program": "dft", "energy_above_hull_meV_per_atom": 15, "magnetic_order": "none"}, "notes_on_the_results": {"notes": ["The conductivity would be 51% higher without four-phonon scattering, and 2% lower in the relaxation-time approximation.", "Our own correction for the longest sound waves, which phono3py's mesh samples poorly, gives 11% of the conductivity.", "A separate calculation of its harmonic spectrum, by frozen waves, found no imaginary mode at its own wavevectors."]}, "run_times": {"this_property": ["Drawing of randomly displaced supercells: 1 s on 4 vCPUs (AMD EPYC).", "r²SCAN+rVV10 single point, 82 runs: from 8 s (24 atoms, 12 k-points) to 38 s (32 atoms, 3×3×3 k-mesh) on 16 vCPUs (AMD EPYC), summing to 18 min.", "r²SCAN+rVV10 single point, 50 runs: from 12 s (16 atoms, 2×2×2 k-mesh) to 30 s (24 atoms, 2×2×2 k-mesh) on 4 vCPUs (AMD EPYC), summing to 19 min.", "r²SCAN DFPT permittivity and Born charges with their ground state (4 atoms, 245 k-points, 1,296-point k-mesh for the density and further k-points of its own for the field's response): 49 s on 4 vCPUs (Intel Xeon 6975P-C).", "phono3py and FourPhonon, phonon Boltzmann transport with three-phonon scattering and randomly sampled four-phonon processes, after a fit of force constants to given forces (4 atoms, 3,757 three-phonon q-points): 2.3 min on 16 vCPUs (Intel Xeon).", "Together these used 6.7 vCPU-hours."]}}